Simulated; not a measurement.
{"formula": "MgBe2S3", "space_group": "Cc", "property": "point defect", "of": {"defect": "interstitial Mg"}, "method": {"name": "HSE06 supercell at one k-point, with the atoms held where r²SCAN left them after a search in PBEsol, and corrected for its size", "program": "VASP 6.6.1, with our DFT code for the band gap and the permittivities, and pydefect 0.10.1 for the correction", "known_error": "This sort of defect wasn't checked systematically, but donors' levels deeper than 0.1 eV were 0.3 eV from measured ones on average, and anion vacancies' 0.5 eV."}, "notes": ["Charges from +2 to −4 were calculated, in a supercell of 48 atoms whose images lie 9.5 Å apart. There, at one mean-value k-point, away from Γ, VASP relaxed 15 defect structures with PBEsol, and then, with r²SCAN, the best at each charge that the defect held. A relaxation stops, often at its first step in the second functional, once it is predicted to gain under 4 meV more in the first or 8 meV in the second, and that gain is counted. One that runs out of steps may have up to 50 meV left. The size correction (after Kumagai and Oba) uses a static permittivity of 7.2 to 7.5 by axis.", "Only its likeliest places were calculated, so a lower one may have been missed. Only the nearest neighbours are listed, so longer bonds may be left out.", "The remaining notes are on the crystal's structure and ground state.", "The gap in r²SCAN is typically 20 to 30% too narrow, by our tests."], "caution": "Some of these results are doubtful; see the notes after them.", "values": {"host_band_gap_eV": 4.12, "stable_charges": [2, 1, 0], "further_charges_may_be_stable": true, "transition_levels": [{"charges": "+2/+1", "above_valence_band_eV": 3.17, "below_conduction_band_eV": 0.94}, {"charges": "+1/0", "above_valence_band_eV": 3.49, "below_conduction_band_eV": 0.63}]}, "structure": {"cell": {"a": 6.264, "b": 10.977, "c": 6.203, "beta": 108.31}, "sites": [["Mg", "4a", 0, 0.0883, 0], ["Be", "4a", 0.0028, 0.4168, 0.994], ["Be", "4a", 0.4956, 0.243, 0.9931], ["S", "4a", 0.3538, 0.3978, 0.0944], ["S", "4a", 0.3583, 0.2302, 0.627], ["S", "4a", 0.4072, 0.0803, 0.1303]], "relaxed_in": "r²SCAN", "starting_structure": "a calculated one from the Alexandria database"}, "ground_state": {"method": "r²SCAN", "program": "our DFT code", "energy_above_hull_meV_per_atom": 66, "magnetic_order": "none"}, "notes_on_the_results": {"notes": ["VASP then ran HSE06 on four of the defect's structures and on the perfect cell, with the atoms held. Those are the states that were stable in r²SCAN or might become so, and the hybrid hasn't tested any other charge. The valence-band top is the perfect cell's highest level, moved by r²SCAN's step from its k-point to the true top, and the gap of 4.1 eV is HSE06's by our DFT code.", "The study in r²SCAN has these doubts. A charge more negative than 0 would be unusual for this defect, and isn't counted. Whether a charge more negative than 0 is stable isn't known, since that turns on an energy that this method can't give. The hybrid ran only on its structures, so a level beside a charge of −1 isn't settled here either.", "As the Fermi level rises through the gap, the defect's charge seems to go from +2 to +1, then 0, then −1. (+2/+1) lies 3.17 eV above the valence-band top and 0.94 eV below the conduction-band bottom. (+1/0) lies 3.49 eV above the valence-band top and 0.63 eV below the conduction-band bottom. (0/−1) isn't settled, and came out 3.72 eV above the valence-band top and 0.40 eV below the conduction-band bottom.", "Counting from the valence-band top, the study from r²SCAN's energies, in the same gap, has (+2/+1) at 3.15 eV; (+1/0) at 3.61 eV; (0/−1) at 3.80 eV. Not all of that study's levels are settled.", "At a charge of +2, it has 3 Be at 2.46 Å, 6 S at 2.44 to 2.57 Å and 1 Mg at 2.60 Å. At a charge of +1, with one unpaired electron and 57% of the atoms' spin on one Be, it has 5 S at 2.35 to 2.64 Å, 3 Be at 2.45 to 2.64 Å and 1 Mg at 2.75 Å, and one Be atom has moved 1.1 Å away from it. At a charge of 0, it has 5 S at 2.34 to 2.67 Å, 3 Be at 2.45 to 2.70 Å and 1 Mg at 2.79 Å, and one Be atom has moved 1.3 Å away from it. At a charge of −1, with one unpaired electron and 32% of the atoms' spin on one Mg, it has 3 S at 2.26 to 2.46 Å, 2 Be at 2.52 to 2.63 Å and 1 Mg at 2.71 Å, and one Be atom has moved 1.2 Å away from it.", "At a charge of −4 at least one starting structure didn't settle, or rearranged the whole cell, and is left out. At a charge of −1 the defect has more electrons than its kind usually holds. The extra electrons may be trapped on the host's atoms beside it, and no run shows whether they would be lower if trapped far away.", "HSE06 often makes so wide a gap too narrow, by a few tenths of an eV or, in the widest, by over 2 eV, so levels may lie further from one edge or both than is given, and one just inside the true gap may be missed."]}, "run_times": {"this_property": ["Our DFT code, r²SCAN single point (12 atoms, 60 k-points): 6 s on 4 vCPUs (AMD EPYC).", "Our DFT code, HSE06 single point with band energies (12 atoms, 3×3×3 k-mesh, bands at 2 k-points): 29 s on 16 vCPUs (AMD EPYC).", "Our DFT code, r²SCAN single point with band energies (12 atoms, 108 k-points, bands at 4 k-points): 7 s on 16 vCPUs (Intel Xeon).", "Our DFT code, r²SCAN DFPT Γ-point phonons, permittivity and Born charges with their ground state (12 atoms, 60 k-points, further k-points of its own for the field's response): 31 s on 16 vCPUs (Intel Xeon).", "pydefect, finite-size charge corrections, 22 runs: 2 to 3 s each on 4 vCPUs, summing to 47 s.", "Its runs, timed or not, include those on the perfect crystal, and the semilocal search for the defect's structures."]}}